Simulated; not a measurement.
{"formula": "CaTiIr2Ga", "space_group": "I-4m2", "property": "plasma frequency and Fermi velocity", "method": {"name": "r²SCAN", "program": "The DFT code and BoltzTraP2 26.3.1", "known_error": "In our tests on 28 metals, its plasma frequencies missed the measured ones by 13% in the median and were mostly too high, most of all in the magnets Fe and FeSn, at 1.7 and 2.6 times the measured."}, "notes": ["BoltzTraP2 interpolated the bands from 187 irreducible k-points. The sums over the Fermi surface are at 300 K, without spin–orbit coupling. The plasma frequency is Drude's, unscreened. All electrons are taken to have one mean free path λ, which isn't calculated. Correlations that make electrons heavier are left out."], "structure": {"cell": {"a": 4.085, "c": 11.143}, "sites": [["Ca", "2a", 0, 0, 0], ["Ti", "2c", 0, 0.5, 0.25], ["Ir", "4e", 0, 0, 0.3858], ["Ga", "2d", 0, 0.5, 0.75]], "relaxed_in": "r²SCAN", "starting_structure": "a calculated one from the Alexandria database"}, "values": {"plasma_frequency_eV": 3.3, "rms_fermi_velocity_1e5_m_per_s": 3.86, "resistivity_times_mean_free_path_1e-16_ohm_m2": 18.7, "lowest_plasma_frequency_eV": 3.16, "highest_plasma_frequency_eV": 3.36, "resistivity_times_mean_free_path_along_best_axis_1e-16_ohm_m2": 18.6, "resistivity_times_mean_free_path_along_worst_axis_1e-16_ohm_m2": 18.8}, "ground_state": {"method": "r²SCAN", "program": "dft", "energy_above_hull_meV_per_atom": 52, "magnetic_order": "none"}, "notes_on_the_results": {"notes": ["The plasma frequency is 3.36 eV in the ab plane and 3.16 along c, with a root mean square of 3.30. On their own k-mesh, these sums have 0.52 states per eV and atom at the Fermi level.", "The resistivity times λ is 18.6 × 10⁻¹⁶ Ω m² in the ab plane and 18.8 along c, with a harmonic mean of 18.7."]}, "run_times": {"this_property": ["r²SCAN single point with band energies, 3 runs (5 atoms, 512 k-points): from 14 s (bands at 89 k-points) to 26 s (bands at 320 k-points) on 4 vCPUs (AMD EPYC), summing to 60 s.", "BoltzTraP2, band interpolation and Boltzmann transport, 2 runs (5 atoms, 4 bands): 5 s (89 irreducible k-points) and 5 s (187 irreducible k-points) on 4 vCPUs (AMD EPYC).", "Together these used 4.7 vCPU-minutes."]}}